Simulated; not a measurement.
{"formula": "La2GeMoO8", "space_group": "I-4", "property": "second-order optical susceptibility", "method": {"name": "r²SCAN perturbation theory to third order, for the electrons at low frequency with the ions held", "program": "The DFT code, with our own scripts for the figures over directions", "known_error": "In our tests on 17 crystals with gaps over 1.5 eV in r²SCAN, a main entry was typically 15% from the one measured with infrared light and at worst 3 times it, in NaNO₂, and small entries were far rougher."}, "notes": ["The response has local fields but no excitons, and keeps r²SCAN's own gap, which is about 2.9 eV on its k-mesh, though a mesh can miss the band edges.", "d is half of χ⁽²⁾, in Voigt's notation with x, y and z along a, b and c. Symmetry, and Kleinman's at low frequency, gives the entries that aren't listed, and all change sign in the inverted crystal.", "A powder's d is Kurtz and Perry's root mean square over orientations, which ignores phase matching. The largest d is a size, without its sign.", "The remaining notes are on the crystal's structure and ground state.", "The gap in r²SCAN is typically 20 to 30% too narrow, by our tests."], "values": {"powder_d_pm_per_V": 3.16, "largest_d_with_pump_and_harmonic_polarised_alike_pm_per_V": 4.31, "light_polarised_for_that_d": "at θ = 55° from z and φ = 43° from x", "d_pm_per_V": {"d14": 3.72, "d31": 0.32}, "refractive_indices_for_light_polarised": {"across c": 2.085, "along c": 2.039}, "miller_ratio_pm_per_V": 0.089}, "structure": {"cell": {"a": 5.292, "c": 11.701}, "sites": [["La", "2a", 0, 0, 0], ["La", "2c", 0, 0.5, 0.25], ["Ge", "2b", 0, 0, 0.5], ["Mo", "2d", 0, 0.5, 0.75], ["O", "8g", 0.14, 0.2511, 0.8292], ["O", "8g", 0.1505, 0.7625, 0.4162]], "relaxed_in": "r²SCAN", "starting_structure": "a guess, made by putting other elements into another crystal's structure, and relaxing or resizing it with learned potentials"}, "ground_state": {"method": "r²SCAN", "program": "dft", "energy_above_hull_meV_per_atom": 0, "magnetic_order": "none"}, "notes_on_the_results": {"notes": ["Miller's ratio is the powder's d over the cube of the mean linear susceptibility. The run bounds its own numerical error at 0.01 pm/V in an entry of d."]}, "run_times": {"this_property": ["r²SCAN DFPT Raman tensors and χ⁽²⁾ with their ground state (12 atoms, 5×5×5 k-mesh, further k-points of its own for the field's response): 24 s on 16 vCPUs (AMD EPYC)."]}}